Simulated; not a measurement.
{"formula": "RbPbI2F", "space_group": "P4/mmm", "property": "refractive index and optical absorption", "method": {"name": "r²SCAN with spin–orbit coupling, by independent particles, with the shift that would give HSE06's gap without the coupling, and without excitons, local fields or phonons", "program": "dft", "known_error": "In our tests it missed 15 measured gaps of compounds of Tl, Pb or Bi by 0.4 eV on average, mostly too low, and eight refractive indices were 4% too high."}, "notes": ["Each transition is smeared by 0.1 eV, which limits how well an onset is placed.", "In our tests on five halides of Tl or Pb, HSE06's gap with the coupling was 0.4 to 1.0 eV narrower than the measured one.", "The remaining notes are on the crystal's structure and ground state.", "Without spin–orbit coupling, the gap in r²SCAN+rVV10 of a compound of Pb, Bi or Po can be far wider than the real one, as it is in PbTe and Bi₂Te₃.", "With spin–orbit coupling a gap in r²SCAN+rVV10 is usually too narrow, so it needn't be nearer the real one than the gap without."], "caution": "Some of these results are doubtful; see the notes after them.", "values": {"refractive_index_at_long_wavelengths": 2.26, "electronic_permittivity": 5.13, "refractive_index_at_589_nm": 2.53, "refractive_index_at_589_nm_by_polarisation": {"across c": 2.8, "along c": 1.87}, "birefringence_at_long_wavelengths": 0.632, "birefringence_at_589_nm": 0.926, "abbe_number": null, "onset_of_direct_absorption_at_1_per_μm_eV": 1.15, "onset_above_band_gap_eV": 0.07, "onset_of_direct_absorption_at_10_per_μm_eV": 2.34, "direct_absorption_at_589_nm_per_μm": 6.7, "efficiency_of_an_ideal_solar_cell_0.5_μm_thick_by_direct_absorption_percent": 29.4}, "structure": {"cell": {"a": 6.394, "c": 4.671}, "sites": [["Rb", "1a", 0, 0, 0], ["Pb", "1d", 0.5, 0.5, 0.5], ["I", "2e", 0, 0.5, 0.5], ["F", "1c", 0.5, 0.5, 0]], "relaxed_in": "r²SCAN+rVV10", "starting_structure": "a calculated one from the Alexandria database"}, "ground_state": {"method": "r²SCAN+rVV10", "program": "dft", "energy_above_hull_meV_per_atom": 101, "magnetic_order": "none"}, "notes_on_the_results": {"notes": ["Every transition is moved up by 0.28 eV, which without the coupling would make the least direct gap 2.12 eV, as in HSE06. The coupling narrows r²SCAN's least direct gap by 1.04 eV, to 0.79 eV, which the shift makes 1.07 eV. It narrows r²SCAN's band gap by 1.04 eV, and the same change turns the 2.12 eV in HSE06 into 1.07 eV.", "Some polarisation reaches 1 per μm at 1.12 eV, and at 2.30 eV all of them do, a spread of 1.18 eV. By axis, it is first reached at 1.12 eV across c and 2.30 eV along c.", "Up to 8 eV, the mean ε₂, smoothed by 0.1 eV, has peaks of 5.2 at 3.5 eV and 4.8 at 7.4 eV.", "Light of 589 nm lies above the direct gap, so the index there is the real part of a complex one, which we haven't tested and which can change fast with the wavelength. The mean index rises by 0.1398 from 656 to 486 nm, for an Abbe number of 10.9, which doesn't count, since the crystal absorbs at or near those wavelengths.", "Sunlight (AM1.5G) offers 44.7 mA/cm² above the band gap of 1.07 eV, of which a film 500 nm thick on a mirror, with no reflection at its front, absorbs 40.9. With only the radiative loss of a perfect absorber with that gap, a film's efficiency would be 29.4%.", "Without the coupling, by the same functional and shift, absorption would reach 1 per μm at 2.13 eV, which is 0.01 eV above its band gap of 2.12 eV; the spread between polarisations would be 1.16 eV; the index at 589 nm would be 2.45; a film's efficiency would be 19.4%."]}, "run_times": {"this_property": ["r²SCAN single point, 2 runs (5 atoms): 5 s (48 k-points) and 5 s (200 k-points) on 4 vCPUs (Intel Xeon).", "r²SCAN single point with band energies, 2 runs (5 atoms, 48 k-points): 7 s (bands at 11 k-points) and 11 s (bands at 61 k-points) on 4 vCPUs (Intel Xeon).", "HSE06 single point with band energies (5 atoms, 54 k-points, bands at 2 k-points): 11 s on 16 vCPUs (Intel Xeon).", "r²SCAN+SOC single point with band energies (5 atoms, 48 k-points, with a search for the band edges over many further k-points): 7 s on 16 vCPUs (Intel Xeon).", "r²SCAN+SOC single point with independent-particle optics (5 atoms, 250 k-points, 16,000-point k-mesh for the optics, 130 bands): 7.3 min on 16 vCPUs (Intel Xeon).", "r²SCAN single point with independent-particle optics (5 atoms, 250 k-points, 16,000-point k-mesh for the optics, 65 bands): 47 s on 16 vCPUs (Intel Xeon).", "r²SCAN single point with independent-particle optics (5 atoms, 90 k-points, 45-point k-mesh for the optics, 65 bands, k·p interpolation between the k-points): 37 s on 4 vCPUs (Intel Xeon).", "Together these used 2.3 vCPU-hours."]}}